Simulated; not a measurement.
{"formula": "NbMnRh2", "space_group": "P4/mmm", "property": "relaxed structure and formation energy", "method": {"name": "r²SCAN", "program": "dft", "known_error": "On magnetic metals in our tests, it missed measured formation enthalpies by 0.08 eV per atom and volumes by 2% on average. Its competing phases and elements may have used any of our builds. Put on one zero, their energies agreed within 0.13 meV per atom in nine of ten, but about one magnetic run in fifty ended in another state."}, "notes": ["A learned potential took the relaxation's first steps, and DFT finished it. No distortion of lower symmetry was looked for, except any that an order of spins or orbitals brings, so the crystal may be unstable against one.", "The hull is built from a list of measured and predicted phases of these elements, in the same method. Most of those were relaxed by a learned potential and then loosely by DFT, which in a few left the potential's cell as it was.", "In our tests the cohesive energies of 22 transition metals missed by 0.4 eV per atom on average, and a compound carries its elements' errors in proportion.", "The states at the Fermi level are averaged over about 0.1 eV.", "The formation energy is relative to bcc Nb, antiferromagnetic δ-Mn (lower in r²SCAN than its usual form) and fcc Rh.", "Our list of phases has no other structure of this formula, so none was compared.", "r²SCAN can give a metal moments that are too large, or that the real one lacks, and can choose the wrong order."], "structure": {"cell": {"a": 4.068, "c": 3.576}, "sites": [["Nb", "1a", 0, 0, 0], ["Mn", "1c", 0.5, 0.5, 0], ["Rh", "2e", 0, 0.5, 0.5]], "relaxed_in": "r²SCAN", "before_relaxation": {"source": "a calculated one from the Alexandria database", "space_group": "P4/mmm", "cell": {"a": 3.96, "c": 3.752}, "sites": [["Nb", "1a", 0, 0, 0], ["Mn", "1c", 0.5, 0.5, 0], ["Rh", "2e", 0, 0.5, 0.5]]}}, "values": {"formation_energy_eV_per_atom": -0.471, "energy_above_hull_meV_per_atom": 0, "cohesive_energy_eV_per_atom": 5.61, "band_gap_eV": 0.0, "states_at_fermi_level_per_eV_per_atom": 0.53, "unenhanced_sommerfeld_coefficient_mJ_per_K2_per_mol_of_atoms": 1.26, "density_g_per_cm3": 9.93, "volume_Å3_per_atom": 14.79, "magnetic_order": "ferromagnetic", "kind_of_order_is_decided_in_this_method": true, "net_moment_μB_per_formula_unit": 3.84, "dimensions_of_bonding": 3, "is_polar": false, "nearest_neighbours_Å": {"Mn–Rh": 2.71, "Nb–Rh": 2.71}, "neighbours": {"Nb": "8 Rh at 2.71 Å and 4 Mn at 2.88 Å [cuboctahedron]", "Mn": "8 Rh at 2.71 Å and 4 Nb at 2.88 Å [cuboctahedron]", "Rh": "4 Nb at 2.71 Å, 4 Mn at 2.71 Å and 4 Rh at 2.88 Å [cuboctahedron]"}, "shortest_distances_of_other_pairs_Å": {"Nb–Nb": 3.58, "Mn–Mn": 3.58}, "lowest_mixture_of_other_formulas": [{"formula": "NbRh3", "space_group": "P6_3/mmc", "share_of_atoms": 0.4, "formation_energy_eV_per_atom": -0.582, "structure_is_from": "the Materials Project"}, {"formula": "Mn2Rh", "space_group": "Cmcm", "share_of_atoms": 0.375, "formation_energy_eV_per_atom": -0.39, "structure_is_from": "Alexandria"}, {"formula": "Nb2Rh", "space_group": "P4_2/mnm", "share_of_atoms": 0.225, "formation_energy_eV_per_atom": -0.365, "structure_is_from": "Alexandria"}], "energy_above_that_mixture_meV_per_atom": -10}, "run_times": {"relaxation_and_ground_state": ["The learned potential PET-OMat, first guess at the structure, which DFT may not use (4 atoms): 8 s on 4 vCPUs (Intel Xeon).", "r²SCAN single point, 2 runs (4 atoms, spin-polarised): 9 s (150 k-points) and 15 s (504 k-points, light settings) on 4 vCPUs (Intel Xeon).", "r²SCAN relaxation (4 atoms, 640 k-points, spin-polarised, 6 steps): 15 s on 4 vCPUs (Intel Xeon).", "r²SCAN relaxation, 4 runs (spin-polarised): from 11 s (8 atoms, 350 k-points, 6 steps) to 2.2 min (16 atoms, 832 k-points, 5 steps) on 16 vCPUs, summing to 3.0 min.", "r²SCAN single point, 12 runs (spin-polarised): from 7 s (4 atoms, 576 k-points, light settings) to 31 s (16 atoms, 144 k-points, light settings) on 4 vCPUs (Intel Xeon), summing to 3.1 min.", "r²SCAN single point, 3 runs (16 atoms, spin-polarised): from 7 s (144 k-points, light settings) to 53 s (832 k-points) on 16 vCPUs, summing to 80 s.", "r²SCAN single point with band energies (4 atoms, 3,328 k-points, bands at 328 k-points, spin-polarised): 7 s on 16 vCPUs (AMD EPYC).", "Together these used 87 vCPU-minutes."]}}